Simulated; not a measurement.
{"film": "amorphous In–Ga oxide (In:Ga = 1:1)", "defect": "an oxygen vacancy", "method": "Plane-wave PAW DFT in VASP 6.6.1, with the potentials In_d, Ga_d_GW, Zn, O and H, at 450 eV, in a periodic amorphous cell of about 72 metal atoms, made self-consistent at the one k-point (¼, ¼, ¼). Each run begins with a rough one in PBEsol, which in a charged cell gives a BRMIX warning, as it starts from neutral atoms. Every run is a single point at a structure that r²SCAN relaxed in our DFT code, in a cell that a learned potential had quenched. A defect's structure is a minimum from a search about one site. It needn't be the lowest there, nor its charge the stable one. The cell has one defect for about 100 O, and a uniform background cancels any charge. Its O are matched to the perfect film's by the least movement, which also names any vacant site, and a distance from the defect is from the nearest of that site and its H. r²SCAN and LAK are meta-GGAs, and HSE06 is a screened hybrid. A shift is a core electron's binding energy, as XPS sees it, less its element's mean in the perfect cell. An initial-state shift has no hole, and is that of the depth of r²SCAN's 1s level, for the metals too. A shift with the hole comes from the cost in total energy of taking an electron from one atom's O 1s, In 3d, Ga 2p or Zn 2p shell and out of the cell, while the valence electrons relax, without spin, and the atoms and the other core electrons are held. That cost less the 1s level's depth is set against its mean over eight O, or two atoms of that metal, drawn at random from the perfect cell, and the difference is added to the initial-state shift. A defect's cell is aligned with the perfect one on the levels of the half of the atoms that lie furthest from the defect. The atoms described are any hydroxyl's O, the nearest metal to any H on metal and, where electrons are trapped, the nearby metal or pair of metals whose spheres gain most s electrons in r²SCAN. Beside an H, those must also match the metals that hold the electrons in our DFT code. If that leaves no O or no metal, the most changed one is added, which is that within 4 Å whose 1s level the defect moves most, up or down. In, Ga and Zn count as bonded to O within 2.65, 2.35 and 2.5 Å, and to H within 2.45, 2.2 and 2.25, and H to O within 1.3.", "film's_making": "The film is modelled by 8 cubic, periodic and stoichiometric cells of 180 atoms, with no surface and no hydrogen of their own. A learned potential cooled each from a melt, at 10 K/ps from 1,900 to 700 K, at no pressure. r²SCAN relaxed the cells to zero pressure, though a cube keeps a shear stress of about 1 GPa, and aged them: it put a vacancy (neutral, and +2) or a proton at each O, or a hydride beside each metal atom, relaxed, undid that and relaxed again, and kept any form that was over 0.04 eV lower with no O–O or metal–metal bond. A wider search can still find lower ones. A sputtered or ALD film isn't made so, and its structure may differ.", "known_errors": "An initial-state shift can have the wrong sign beside a defect: in our first 450 or so defects, r²SCAN's hole added 0.4 to 1.0 eV at a hydroxyl, and took 0.3 to 1.0 eV from a metal with trapped electrons, 0.2 ± 0.1 from a hydride's metal and 0.1 ± 0.2 from an O beside a vacancy. Beside a charged defect that was alone, with no free carriers, the shifts would be roughly 0.2 eV higher for each positive charge and lower for each negative one, which can be 100% of them, and that isn't added. The few drawn atoms leave the zero of the shifts with a hole unsure by about 0.04 eV, or 8% of a shift of 0.5 eV. In five defects' cells, a cutoff of 600 eV or four k-points moved r²SCAN's shifts by at most 0.01 eV, or 2% of their mean size. Between gases, such shifts were within about 5% of those of PySCF with all electrons, though each metal had only two or three gases. No larger cell was tried, and no second code has repeated a film.", "lab_check": "Against hydroxyls' measured O 1s shifts in eight crystalline hydroxides and oxyhydroxides, r²SCAN's were 14% (0.16 eV) off on average, mostly too small, which passes our bar of 25%. LAK's and HSE06's were 12% off. In amorphous InGaZnO₄, ZnGa₂O₄ and ZnAl₂O₄, seven separations of O 1s from a metal's line, less the same in that metal's own oxide, were 92% (0.23 eV) off in r²SCAN, which misses that bar, though the sources themselves scatter by 0.1 to 0.3 eV. The shifts of metal–metal bonds in GaSe and InSe had the right sign and were 33% too small, but are too few for a test. No shift at a vacancy or a hydride was checked.", "series": "XPS shifts: oxygen vacancies in amorphous In–Ga oxide (In:Ga = 1:1)", "cell": {"name": "cell 6, site 76", "atoms_with_no_defect": "In36 Ga36 O108", "side_Å": 13.23, "film's_density_g/cm³": 6.02}, "charge": "+2", "metals_about_the_vacant_site_in_the_perfect_film": "InGa2", "atoms_within_4_Å_of_the_defect_or_described_below,_by_their_numbers_in_this_cell,_xyz_in_Å": "the vacant site: 0.00 0.00 0.00; O 96: -0.11 1.98 0.08; Ga 58: 0.54 1.49 -1.55; Ga 40: -0.65 1.37 1.73; O 147: -0.45 0.05 -2.32; In 27: -1.36 -1.58 -1.34; O 83: -0.40 -2.47 0.27; O 175: -0.25 -0.27 2.56; Ga 41: 0.27 -2.00 1.99; O 154: 3.10 0.27 0.04; O 148: -3.08 -0.88 -0.43; O 112: -2.42 1.24 2.07; O 106: 1.99 1.22 -2.54; Ga 53: 3.18 -1.47 0.59; O 131: 2.09 -2.23 1.88; O 126: -2.65 1.88 -1.57; O 164: 0.48 2.50 2.63; O 115: 2.64 -2.47 -0.88; O 76: -0.29 2.96 -2.44; In 22: -1.59 3.47 -0.70; Ga 36: -3.83 0.76 -0.75", "atoms": [{"line": "O 1s of atom 96", "is": "the most changed O within 4 Å", "neighbours_(and_how_many_O_each_metal_has)": "Ga at 1.82 Å (4 O), Ga at 1.84 Å (4 O), In at 2.24 Å (6 O)", "from_the_defect_Å": 1.98, "in_the_perfect_film": "Ga at 1.90 Å (5 O), Ga at 2.00 Å (5 O), In at 2.08 Å (6 O), In at 2.20 Å (6 O)", "moved_from_there_Å": 0.57, "initial-state_shift_in_r²SCAN_eV": 1.15, "of_which_the_change_from_the_perfect_film_eV": 0.98, "shift_with_the_hole_eV": {"r²SCAN": 1.23, "LAK": 1.26, "HSE06": 1.28}}, {"line": "Ga 2p of atom 40", "is": "the most changed metal within 4 Å", "neighbours": "O at 1.81, 1.83, 1.84 and 1.89 Å; nearest metal In at 2.97 Å", "from_the_defect_Å": 2.3, "in_the_perfect_film": "O at 1.87, 1.88, 1.88, 2.00 and 2.05 Å; nearest metal Ga at 2.94 Å", "moved_from_there_Å": 0.41, "initial-state_shift_in_r²SCAN_eV": 0.7, "of_which_the_change_from_the_perfect_film_eV": 0.78, "shift_with_the_hole_eV": {"r²SCAN": 0.76, "LAK": 0.71, "HSE06": 0.81}}], "other_atoms_within_4_Å": {"columns": "the atom (and its neighbours), its distance from the defect in Å, its initial-state shift in r²SCAN, and the change in that from the perfect film, in eV", "rows": ["Ga 58 (4 O, was 5 O) 2.22 0.71 0.60", "O 147 (In3Ga) 2.36 0.82 0.64", "In 27 (4 O, was 5 O) 2.47 0.79 0.56", "O 83 (InGa2) 2.52 0.62 0.43", "O 175 (In2Ga2) 2.59 1.29 0.61", "Ga 41 (4 O) 2.84 0.51 0.24", "O 154 (InGa2) 3.11 0.71 0.26", "O 148 (InGa2) 3.24 0.51 0.28", "O 112 (InGa2) 3.42 0.66 0.52", "O 106 (In2Ga) 3.45 0.28 0.38", "Ga 53 (4 O) 3.55 0.10 0.08", "O 131 (InGa2) 3.59 0.39 0.09", "O 126 (In2Ga) 3.61 -0.15 0.26", "O 164 (In2Ga) 3.66 0.55 0.75", "O 115 (InGa2) 3.72 0.24 0.00", "O 76 (In3Ga) 3.84 0.61 0.56", "In 22 (6 O) 3.88 0.34 0.36", "Ga 36 (4 O) 3.98 -0.35 0.13"]}, "initial-state_shifts_in_r²SCAN_of_the_cell's_107_O": {"mean_change_from_the_perfect_film_of_the_13_within_4_Å_eV": 0.45, "greatest_eV": {"here": 1.29, "at_the_same_sites_in_the_perfect_film": 1.14}, "number_over_+0.8_eV": {"here": 5, "at_the_same_sites_in_the_perfect_film": 1}}, "rough_addition_to_the_shifts_beside_the_defect_if_it_were_alone,_with_no_background_or_free_carriers,_as_a_point_charge_in_the_film's_calculated_static_permittivity_eV": 0.39, "mean_seconds_for_one_hole_on_16_vCPUs,_with_the_last_two_starting_from_r²SCAN's_orbitals": {"the start in PBEsol": 200, "r²SCAN": 312, "LAK": 470, "HSE06": 2400}, "run_times": ["r²SCAN ground state, with core levels and field gradients, in VASP, 2 runs (179 to 180 atoms): 664 to 679 s each on 16 vCPUs (AMD EPYC).", "single points with a core hole in r²SCAN, then LAK, then HSE06, in VASP, 2 runs (179 atoms): 3,378 to 3,391 s each on 16 vCPUs (AMD EPYC).", "LAK ground state, with core levels and field gradients, in VASP (179 atoms): 993 s on 16 vCPUs (AMD EPYC).", "HSE06 ground state, with core levels and field gradients, in VASP (179 atoms): 3,379 s on 16 vCPUs (AMD EPYC)."]}